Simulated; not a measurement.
{"formula": "Ti12RhAl3", "space_group": "P4/mmm", "property": "plasma frequency and Fermi velocity", "method": {"name": "r²SCAN", "program": "The DFT code and BoltzTraP2 26.3.1", "known_error": "In our tests on 28 metals, its plasma frequencies missed the measured ones by 13% in the median and were mostly too high, most of all in the magnets Fe and FeSn, at 1.7 and 2.6 times the measured."}, "notes": ["BoltzTraP2 interpolated the bands from 1309 irreducible k-points. The sums over the Fermi surface are at 300 K, without spin–orbit coupling. The plasma frequency is Drude's, unscreened. All electrons are taken to have one mean free path λ, which isn't calculated. Correlations that make electrons heavier are left out.", "These are the figures of the magnetic order that is given, and can change much with that order."], "caution": "The crystal's structure or ground state is in some doubt; see the notes after the results.", "values": {"plasma_frequency_eV": 1.75, "rms_fermi_velocity_1e5_m_per_s": 1.32, "resistivity_times_mean_free_path_1e-16_ohm_m2": 23.5, "lowest_plasma_frequency_eV": 1.51, "highest_plasma_frequency_eV": 1.85, "resistivity_times_mean_free_path_along_best_axis_1e-16_ohm_m2": 20.7, "resistivity_times_mean_free_path_along_worst_axis_1e-16_ohm_m2": 32.4}, "structure": {"cell": {"a": 3.982, "c": 16.532}, "sites": [["Ti", "1a", 0, 0, 0], ["Ti", "1b", 0, 0, 0.5], ["Ti", "2g", 0, 0, 0.2485], ["Ti", "4i", 0, 0.5, 0.125], ["Ti", "4i", 0, 0.5, 0.3761], ["Rh", "1c", 0.5, 0.5, 0], ["Al", "1d", 0.5, 0.5, 0.5], ["Al", "2h", 0.5, 0.5, 0.249]], "relaxed_in": "r²SCAN", "starting_structure": "a calculated one from the Alexandria database"}, "ground_state": {"method": "r²SCAN", "program": "dft", "energy_above_hull_meV_per_atom": 82, "magnetic_order": "antiferromagnetic", "kind_of_order_is_decided_in_this_method": false}, "notes_on_the_results": {"notes": ["The plasma frequency is 1.85 eV in the ab plane and 1.51 along c, with a root mean square of 1.75. On their own k-mesh, these sums have 1.10 states per eV and atom at the Fermi level.", "The resistivity times λ is 20.7 × 10⁻¹⁶ Ω m² in the ab plane and 32.4 along c, with a harmonic mean of 23.5.", "The remaining notes are on the crystal's structure and ground state.", "The magnetic order is undecided, since the lowest states are too close to rank with confidence. DFT often gives a metal weak moments that the real one lacks, so this one's may not be real."]}, "run_times": {"this_property": ["r²SCAN single point with band energies, 11 runs (16 atoms, 864 k-points, spin-polarised): from 89 s (bands at 98 k-points) to 4.4 min (bands at 320 k-points) on 16 vCPUs (Intel Xeon), summing to 31 min.", "BoltzTraP2, band interpolation and Boltzmann transport, 5 runs (16 atoms): from 5 s (24 bands, 40 irreducible k-points) to 19 s (26 bands, 1,309 irreducible k-points) on 4 vCPUs (Intel Xeon), summing to 43 s.", "Together these used 8.4 vCPU-hours."]}}